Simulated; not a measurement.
{"formula": "CuGaSeS", "space_group": "I2_12_12_1", "property": "band gap", "method": {"name": "HSE06, without phonons or spin–orbit coupling, but for the values that name the coupling", "program": "dft", "known_error": "In our tests on 80 compounds of Cu or Ag, HSE06 missed the measured gap by 0.35 eV on average, and was usually too narrow."}, "values": {"band_gap_eV": 1.74, "gap_type": "direct", "valence_top_at": "Γ", "conduction_bottom_at": "Γ", "least_direct_gap_eV": 1.74, "band_gap_with_spin_orbit_eV": 1.73}, "measured": ["Measured on CuGaSSe (I-42d): band gap 2.08 eV (experimental value quoted from Samanta).", "Measured on CuGaSSe (I-42d): optical gap 1.92 eV (absorption).", "Measured on CuGaSSe (I-42d): optical gap 1.92 eV (temperature not clearly stated, probably 77 K, absorption)."], "structure": {"cell": {"a": 5.437, "b": 5.476, "c": 10.821}, "sites": [["Cu", "4c", 0, 0.25, 0.11], ["Ga", "4c", 0, 0.25, 0.6216], ["Se", "4a", 0.7593, 0, 0.25], ["S", "4b", 0.25, 0.9949, 0]], "relaxed_in": "r²SCAN", "starting_structure": "a calculated one from the Materials Project"}, "ground_state": {"method": "r²SCAN", "program": "dft", "energy_above_hull_meV_per_atom": 8, "band_gap_eV": 0.91, "magnetic_order": "none"}, "notes_on_the_results": {"notes": ["The gap with spin–orbit coupling is HSE06's, less the 0.01 eV that the coupling takes from the gap in r²SCAN on this structure."]}, "run_times": {"this_property": ["HSE06 single point with band energies (8 atoms, 5×5×5 k-mesh, bands at 1 k-point): 98 s on 16 vCPUs (Intel Xeon).", "r²SCAN+SOC single point with band energies (8 atoms, 96 k-points, with a search for the band edges): 99 s on 16 vCPUs (AMD EPYC).", "Together these used 53 vCPU-minutes.", "Of these, the runs added for a study of the band edges with spin–orbit coupling used 26 vCPU-minutes."]}}